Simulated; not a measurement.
{"formula": "Zr2CoIr", "space_group": "Amm2", "property": "Mössbauer parameters", "of": {"nucleus": "193Ir"}, "method": {"name": "r²SCAN", "program": "dft", "known_error": "These runs use the DFT code's usual PAW data, as the ground state did."}, "notes": ["The hyperfine field rests on the calculated magnetic order, leaves out its orbital and dipolar parts, which can be as large, and isn't given as a value. It has hardly been tested at this nucleus, and may be several times off.", "Spin–orbit coupling is left out, which can move the gradients at and beside Ir. In our tests it moved some heavy elements' by next to nothing, and Bi's in Bi₂Se₃ by over half.", "The gradients are those of the magnetic state, whose order, uneven filling of the orbitals or slight distortion can give a site a gradient or an asymmetry that the structure's symmetry forbids.", "The remaining notes are on the crystal's structure and ground state.", "r²SCAN puts the magnetic metals Cr, Fe and Co too low in energy beside many of their compounds, so one that has been made can seem unstable, most of all where that element is among its competing phases.", "r²SCAN can give a metal moments that are too large, or that the real one lacks, and can choose the wrong order."], "values": {"sites": {"Ir": {"isomer_shift_mm_per_s": 2.3, "quadrupole_splitting_mm_per_s": -3.79, "Vzz_1e21_V_per_m2": -23.7, "asymmetry": 0.45, "Vzz_axis": "along a", "contact_hyperfine_field_T": null}}}, "structure": {"cell": {"a": 4.306, "b": 3.328, "c": 9.807}, "sites": [["Zr", "2a", 0, 0, 0], ["Zr", "2b", 0.5, 0, 0.2831], ["Co", "2a", 0, 0, 0.7313], ["Ir", "2b", 0.5, 0, 0.5586]], "relaxed_in": "r²SCAN", "starting_structure": "a calculated one from the Alexandria database"}, "ground_state": {"method": "r²SCAN", "program": "dft", "energy_above_hull_meV_per_atom": 84, "magnetic_order": "antiferromagnetic"}, "notes_on_the_results": {"notes": ["The parameters are for atoms at rest. Velocities are for the γ ray of 73 keV. The splitting has the sign of eQVzz, for the ground level's tabulated quadrupole moment Q of +751 mb (Stone, IAEA, INDC(NDS)-0833, 2021).", "At Ir the calculation gives a contact hyperfine field of size 38.8 T.", "By Löwdin's projections in the DFT code, Ir's d orbitals hold 8.07 electrons, and dxy + dx²−y² − (dxz + dyz)/2 − dz² is +0.03, with z along the axis of Vzz. These counts move charge from anions to cations, so they compare only between sites with like neighbours, and to about 0.03 electron. A positive imbalance makes Vzz more positive, but uneven p orbitals, which aren't counted, often outweigh it.", "The isomer shift is against Ir metal, from the density at the nucleus by a straight line that is fitted to the measured shifts of 7 sites. So few sites make the known error itself unsure, and five of them are complex ions, which we calculated in salts of our own choice.", "The remaining notes are on the crystal's structure and ground state.", "The crystal lies 84 meV per atom above another structure of this formula, one built by analogy in space group Fm-3m."]}, "run_times": {"this_property": ["r²SCAN single point with electric field gradients (8 atoms, 2,808 k-points, spin-polarised): 69 s on 16 vCPUs (Intel Xeon).", "r²SCAN single point with electric field gradients on a coarser k-mesh as a check (8 atoms, 1,350 k-points, spin-polarised): 69 s on 16 vCPUs (Intel Xeon).", "r²SCAN single point (8 atoms, 648 k-points, spin-polarised): 2.1 min on 16 vCPUs (Intel Xeon).", "Together these used 70 vCPU-minutes."]}}